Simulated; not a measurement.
{"fragment": "PF", "formula": "PF", "face": "NiSi₂(111)", "about": "Part of a network of reactions for the thermal atomic layer deposition of NiSi2 on itself. The slab was cut from the crystal at rev-vdW-DF2's lattice (a = 5.437 Å), and is 10.9 Å thick, with its lowest 50% of atoms held and Si outermost. In rev-vdW-DF2 it had the lowest surface energy of 18 endings of 9 low-index faces that aren't polar, each in its smallest cell, at chemical potentials midway between those of the film's equilibria with its two neighbouring solids. In rev-vdW-DF2's tests of this slab with Cl, CO and an adatom, a finer k-mesh than the energies' moved an energy of adsorption by up to 0.02 eV (2.5%), a wider cell (where the site was the same) by 0.009 eV (1.1%), and more held layers by 0.01 eV (1.2%), where the percentages are of those energies' mean size.", "method": "Plane-wave PAW DFT. rev-vdW-DF2 made the structures and vibrations, from starts that learned potentials proposed, and r²SCAN+rVV10, optB88-vdW and RPBE are single points on those structures. optB88-vdW is close kin to rev-vdW-DF2, so their agreement shows little, and RPBE has no dispersion, so it binds large fragments too weakly. A star marks what is adsorbed. Each fragment is alone in its cell on a clean face, where a film that grows is crowded and rough. Energies are electronic, with no zero-point energy unless they say so. The slab is Ni36Si72, with its lowest 54 atoms held, in a cell of 1.15 nm² by 27.5 Å, with a dipole correction. Its k-mesh is 2×2 shifted for structures and 3×3 shifted for energies, which are extrapolated from a Gaussian smearing of 0.2 eV. Each energy had a search for lower electronic states. rev-vdW-DF2's also tested for a magnet, and the other methods have spin only where it found one. Free molecules and solids were relaxed in rev-vdW-DF2 too, in cells and meshes of their own, and each method has one cutoff for them and the slab. Atoms count as bonded within 1.22 times the sum of their covalent radii plus 0.1 Å, and hollows of different stacking aren't told apart. Wavenumbers are with the slab held still, so by the reduced mass the stretch of a bond to one of its atoms is too low, by up to about half where that atom is much the lighter.", "search": "The learned potential PET-MAD relaxed 40 starts, which were made by docking it at random sites. It then tried 16 changes to the lowest. Another learned potential relaxed 48 more starts. DFT relaxed 3 of the proposed structures.", "known_errors": ["Against 9 binding energies of H, O and small molecules on Ru, Rh and Ir, derived from measurements, the mean absolute error was 0.33 eV (29% of the mean size) in rev-vdW-DF2, 0.49 (43%) in r²SCAN+rVV10, 0.33 (29%) in optB88-vdW and 0.29 (25%) in RPBE. In rev-vdW-DF2, all of them were too strong. RPBE's error is mostly that of NH₃ and two alkanes, which it binds too weakly or not at all. In rev-vdW-DF2, 7 differences between them of over 0.2 eV (0.61 on average) were 25% off, and 100% had the right sign. So rev-vdW-DF2 missed our pass mark (0.2 eV and 25%, with differences under 50% off and 85% right in sign). Trends between faces are barely tested. No measured case had a halogen, a precursor or a large ligand, or was on Mo or a compound.", "A random 75 early fragments were searched again, about three times as hard and from another seed. In rev-vdW-DF2 that found a state over 0.1 eV lower (3% of a mean formation energy) in 6 of them, by at most 0.8 eV. The larger ones among them had had about 50 to 65 starts on PET-MAD, where later ones have 112."], "first_starts_that_became_something_else_on_PET-MAD": {"F* + P*": 11}, "formation_energy_eV": {"reaction": "HF(g) + PH3(g) → PF* + 2 H2(g)", "rev-vdW-DF2": -0.57, "r²SCAN+rVV10": -0.52, "optB88-vdW": -0.6, "RPBE": -0.07, "range": "0.53 eV, 120% of their mean size (0.08 eV without RPBE)", "signs": "agree"}, "in_rev-vdW-DF2": {"bonded": "P to 1 Ni and 2 Si", "bonds_to_the_slab_Å": {"P2–Ni(s)": [2.35], "P2–Si(s)": [2.38, 2.38]}, "own_bonds_Å": {"F1–P2": 1.63}, "bader_charge_e": -0.48, "bader_charges_e": {"F1": -0.79, "P2": 0.31}, "work_function_eV": {"clean": 4.74, "with_it": 4.88}, "d_band_centre_of_the_bonded_atoms_when_clean_eV": -2.67, "largest_move_of_a_slab_atom_Å": 0.1, "wavenumbers_cm-1": "85 86 181 227 262 728", "poses_and_their_eV_above_it_on_the_structures_mesh": [["P to 1 Ni and 2 Si", 0.0], ["P to 1 Ni and 2 Si", 0.1], ["P to 1 Ni and 3 Si", 0.2]], "structure_Å": "F1 0.00 0.00 2.52; P2 1.06 0.62 1.45; Ni(s) 0.24 0.15 -0.71; Si(s) 2.19 -0.97 0.09; Si(s) 0.24 2.39 0.10"}, "run_times": ["a search for a fragment's poses with the learned potential PET-MAD (110 atoms): 228 s on 16 vCPUs (AMD EPYC).", "relaxations with a learned potential, and not DFT (110 atoms): 6 s on one shared H100.", "rev-vdW-DF2 relaxation of a slab, 4 runs (108 to 110 atoms): 33 to 155 s each on 16 vCPUs (AMD EPYC).", "rev-vdW-DF2 single point on a slab, with a search for lower electronic states, 3 runs (108 to 110 atoms): 26 to 443 s each on 16 vCPUs (AMD EPYC, Intel Xeon).", "r²SCAN+rVV10 single point on a slab, with a search for lower electronic states, 2 runs (108 to 110 atoms): 128 to 543 s each on 16 vCPUs (AMD EPYC, Intel Xeon).", "optB88-vdW single point on a slab, with a search for lower electronic states, 2 runs (108 to 110 atoms): 47 to 188 s each on 16 vCPUs (AMD EPYC, Intel Xeon).", "RPBE single point on a slab, with a search for lower electronic states, 2 runs (108 to 110 atoms): 45 to 63 s each on 16 vCPUs (AMD EPYC, Intel Xeon).", "rev-vdW-DF2 force constants of an adsorbate by finite differences in the DFT code (110 atoms): 773 s on 16 vCPUs (Intel Xeon)."]}